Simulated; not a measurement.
{"series": "Knocking atoms off AlN(10-10), with one OH on each top Al and one H on each top N, along the normal", "what_changes": "the kicked atoms", "about": "These values are gathered from the members' own records, and the series may have further members that aren't given here. A pair of members is compared in the methods that have both. The methods disagree on it if two put it in opposite orders, each by more than any stated margin, and it's otherwise too close to tell if one is within that margin. Signs are counted likewise. A percentage is null where the mean size is within the margin. Agreement between methods doesn't show that they're right.", "quantities": [{"quantity": "the least kick that takes it off, in eV", "methods_and_checks": ["Molecular dynamics in r²SCAN in VASP, on few k-points, with each threshold found to within 3%. Where surfaces are compared, each has one site, chosen for its few bonds to the host, and beside a foreign atom if any is. It needn't be the easiest site. A group's atoms all get the same velocity, and the threshold for a recoil of just one of them could be quite different. A sample was searched again in other functionals. Three thresholds in r²SCAN were checked against electron-beam damage. A threshold's largest part is the energy to free an atom, which was checked by 24 elements' cohesive energies, without zero-point or spin–orbit terms. In r²SCAN those are a mean of 0.36 eV (6%) off, and the differences between elements 0.51 eV (25%), of which 94% have the right sign. The three thresholds meet the marks that were set beforehand, and those differences miss theirs, of 20%. Neither check has a surface of this sort, so it's unchecked."], "members": [{"member": "Al from atom 72, with 4 bonds to N", "note": "It probably has to squeeze past another atom. After a weaker kick it comes back while moving fast sideways, and might then bounce off.", "r²SCAN": 24.6}, {"member": "Al(OH) from atom 84, with 3 bonds to N", "r²SCAN": 15.2}, {"member": "H from atom 97, with 1 bond to O", "r²SCAN": 6.25}, {"member": "N from atom 78, with 4 bonds to Al", "note": "It probably has to squeeze past another atom. Its own record lists doubts.", "r²SCAN": 18.9}, {"member": "NH from atom 90, with 3 bonds to Al", "r²SCAN": 10.6}]}, {"quantity": "the frozen removal energy, in eV", "methods_and_checks": ["In VASP, on few k-points. The energy to take the kicked atoms far away with every atom frozen, theirs and the slab's, as single points on the r²SCAN structure. The slab and the free atoms are each neutral, and each the lowest that a few starting spins led to. The other methods start from r²SCAN's electronic states, and only rVV10 has long-range dispersion. Nothing relaxes, so it's more than a desorption energy. It can't be measured."], "members": [{"member": "Al from atom 72, with 4 bonds to N", "r²SCAN": 13.92, "r²SCAN+rVV10": 14.11, "PBEsol": 14.1, "RPBE": 12.6, "HSE06": 14.02}, {"member": "Al(OH) from atom 84, with 3 bonds to N", "r²SCAN": 9.78, "r²SCAN+rVV10": 10.04, "PBEsol": 9.64, "RPBE": 8.31, "HSE06": 9.72}, {"member": "H from atom 97, with 1 bond to O", "r²SCAN": 5.51, "r²SCAN+rVV10": 5.54, "PBEsol": 5.81, "RPBE": 5.34, "HSE06": 5.52}, {"member": "N from atom 78, with 4 bonds to Al", "note": "Its own record lists doubts.", "r²SCAN": 11.76, "r²SCAN+rVV10": 11.85, "PBEsol": 11.78, "RPBE": 10.89, "HSE06": 11.57}, {"member": "NH from atom 90, with 3 bonds to Al", "r²SCAN": 7.98, "r²SCAN+rVV10": 8.1, "PBEsol": 8.11, "RPBE": 7.12, "HSE06": 7.78}], "agreement": {"margin": 0.1, "all methods": {"on_each_member's_sign": {"agree": 5, "disagree": 0}, "on_each_pair's_order": {"agree": 10, "disagree": 0}}, "r²SCAN+rVV10 against r²SCAN": {"on_each_member's_sign": {"agree": 5, "disagree": 0}, "on_each_pair's_order": {"agree": 10, "disagree": 0}, "mean_difference": 0.138, "mean_absolute_difference_as_percent_of_the_mean_size": 1.4, "mean_absolute_difference_in_changes_between_members_as_percent_of_their_mean_size": 2.7}, "PBEsol against r²SCAN": {"on_each_member's_sign": {"agree": 5, "disagree": 0}, "on_each_pair's_order": {"agree": 10, "disagree": 0}, "mean_difference": 0.098, "mean_absolute_difference_as_percent_of_the_mean_size": 1.6, "mean_absolute_difference_in_changes_between_members_as_percent_of_their_mean_size": 5.0}, "RPBE against r²SCAN": {"on_each_member's_sign": {"agree": 5, "disagree": 0}, "on_each_pair's_order": {"agree": 10, "disagree": 0}, "mean_difference": -0.938, "mean_absolute_difference_as_percent_of_the_mean_size": 9.6, "mean_absolute_difference_in_changes_between_members_as_percent_of_their_mean_size": 14.9}, "HSE06 against r²SCAN": {"on_each_member's_sign": {"agree": 5, "disagree": 0}, "on_each_pair's_order": {"agree": 10, "disagree": 0}, "mean_difference": -0.068, "mean_absolute_difference_as_percent_of_the_mean_size": 1.1, "mean_absolute_difference_in_changes_between_members_as_percent_of_their_mean_size": 3.9}}}]}